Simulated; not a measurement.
{"material": "amorphous Sc₁O₀.₉₁N₀.₃₉ on Ge", "family": "amorphous insulators on silicon, germanium and other cubic channels", "design": {"channel": "Ge", "host": "Sc", "guest": null, "share": 0.4, "nitrogen": 0.3}, "what": "one periodic stack of amorphous Sc₁O₀.₉₁N₀.₃₉ and Ge(001), with two interfaces", "formula": "Sc59Ge88N27O64", "method": "A stack is periodic, with two abrupt interfaces on Ge(001), and has no native oxide, interlayer, hydrogen or fixed charge. The insulator has just enough extra anions to take the electrons of the faces' cut bonds. The insulator was melted and quenched between the faces by the learned potential PET-MAD, with every mass set to 25 u, under restraints that keep the channel whole, its back bonds free of anions, the anions apart and the film unpolarised. Then r²SCAN relaxed it for up to about eight steps at one k-point, with the channel's inner planes held, and lined up the two sides by the potentials at their atoms. The insulator's edges are medians over 6 cells of the glass alone, which PET-MAD quenched and r²SCAN relaxed. They are from PBE0 with 1/ε∞ of exact exchange, in one snapshot of PET-MAD's zero-point and 300 K vibrations. The channel's edges are HSE06's at r²SCAN's lattice, with the valence edge raised as spin–orbit coupling raises r²SCAN's. The code is our DFT code, but for the channel's lattice and spin–orbit shift and the glass's ε∞, which are VASP's.", "check_against_measurements": {"summary": "This method failed its check, against internal photoemission from one group on 12 channels and photoemission from seven groups on silicon. Between channels, a change in the insulator's conduction edge over the channel's valence edge was 0.68 eV off (root mean square), where 0.5 was allowed and predicting no change gives 0.70. A change of insulator was 0.69 eV off for electrons, against 0.64, and 0.87 for holes, against 0.92. Without silica, both were about twice as far off as predicting no change. Against internal photoemission, the conduction edges of insulators other than silica lay 0.5 eV too low on silicon, on average, and 0.5 eV too high on germanium. Barriers for holes were 0.7 eV too high on average, and Al₂O₃'s and HfO₂'s on silicon 0.9 to 2.3 eV too high. Nine of the alloy channels weren't compared, SiGe among them. The channel's gap, which the barrier for electrons subtracts, is unchecked, as are the density, the permittivity and the bonds.", "properties": {}}, "caveats": ["The potential feels no long-range field, and it sets where the ions near the interface end up, and so the interface's dipole. Melting eight pairs again in r²SCAN moved their mean barriers by up to 0.7 eV, and the standard errors leave that out.", "A stack has a gap if r²SCAN gives it over 0.3 eV at its one k-point. The others are averaged in, and the mean is unsound if they are the majority.", "By our own rule, a cell is partly crystallised if its cations' strongest Bragg peak is over half a perfect crystal's. Glassy ones have 0.15 to 0.4 of it, and some lie between.", "The hybrid's gaps of these glasses can miss those of real films by about 2 eV either way. Silica's is 9.9 eV against a measured 8.9 (Afanas'ev and Stesmans, 2000)."], "this_stack": {"electron_barrier_ev": 2.393, "hole_barrier_ev": 0.957, "r2scan_gap_at_one_k_point_ev": 0.107}, "mean_of_all_stacks": {"electron_barrier_ev": 1.969, "hole_barrier_ev": 1.381, "percent_with_a_gap": 60.0}, "partly_crystallised": false, "strongest_bragg_peak_of_the_cations": 0.229, "mean_atom_of_the_channel_faces": {"bonds_to_insulator_anions": 1.875, "bonds_to_insulator_cations": 0.125, "bonds_along_the_face": 0.125, "share_with_under_four_bonds": 0.0}, "largest_force_left_ev_angstrom": 0.075, "quench_ps": 14.7, "structure_from_learned_potential": {"lattice_angstrom": [[11.361, 0.0, 0.0], [0.0, 11.361, 0.0], [0.0, 0.0, 32.018]], "sites_fractional": [["Ge", 0.9881, 0.9901, 0.4467], ["Ge", 0.2655, 0.2771, 0.4557], ["Ge", 0.989, 0.4896, 0.4447], ["Ge", 0.2661, 0.7618, 0.4401], ["Ge", 0.4892, 0.9859, 0.4293], ["Ge", 0.7816, 0.2924, 0.4451], ["Ge", 0.4793, 0.4624, 0.459], ["Ge", 0.771, 0.772, 0.4564], ["Ge", 0.1275, 0.3737, 0.4029], ["Ge", 0.3655, 0.1418, 0.4012], ["Ge", 0.1231, 0.8781, 0.3997], ["Ge", 0.3811, 0.6055, 0.4049], ["Ge", 0.6205, 0.381, 0.4039], ["Ge", 0.8763, 0.132, 0.4029], ["Ge", 0.6403, 0.8639, 0.3991], ["Ge", 0.8719, 0.6302, 0.4043], ["Ge", 0.0044, 0.2494, 0.3568], ["Ge", 0.2499, 0.0059, 0.356], ["Ge", 0.997, 0.7499, 0.3567], ["Ge", 0.2501, 0.4983, 0.3569], ["Ge", 0.502, 0.2536, 0.3566], ["Ge", 0.7547, 0.003, 0.3563], ["Ge", 0.5006, 0.7411, 0.3575], ["Ge", 0.747, 0.505, 0.3579], ["Ge", 0.125, 0.125, 0.3105], ["Ge", 0.375, 0.375, 0.3105], ["Ge", 0.125, 0.625, 0.3105], ["Ge", 0.375, 0.875, 0.3105], ["Ge", 0.625, 0.125, 0.3105], ["Ge", 0.875, 0.375, 0.3105], ["Ge", 0.625, 0.625, 0.3105], ["Ge", 0.875, 0.875, 0.3105], ["Ge", 0.0, 0.0, 0.2661], ["Ge", 0.25, 0.25, 0.2661], ["Ge", 0.0, 0.5, 0.2661], ["Ge", 0.25, 0.75, 0.2661], ["Ge", 0.5, 0.0, 0.2661], ["Ge", 0.75, 0.25, 0.2661], ["Ge", 0.5, 0.5, 0.2661], ["Ge", 0.75, 0.75, 0.2661], ["Ge", 0.125, 0.375, 0.2218], ["Ge", 0.375, 0.125, 0.2218], ["Ge", 0.125, 0.875, 0.2218], ["Ge", 0.375, 0.625, 0.2218], ["Ge", 0.625, 0.375, 0.2218], ["Ge", 0.875, 0.125, 0.2218], ["Ge", 0.625, 0.875, 0.2218], ["Ge", 0.875, 0.625, 0.2218], ["Ge", 0.0, 0.25, 0.1774], ["Ge", 0.25, 0.0, 0.1774], ["Ge", 0.0, 0.75, 0.1774], ["Ge", 0.25, 0.5, 0.1774], ["Ge", 0.5, 0.25, 0.1774], ["Ge", 0.75, 0.0, 0.1774], ["Ge", 0.5, 0.75, 0.1774], ["Ge", 0.75, 0.5, 0.1774], ["Ge", 0.125, 0.125, 0.1331], ["Ge", 0.375, 0.375, 0.1331], ["Ge", 0.125, 0.625, 0.1331], ["Ge", 0.375, 0.875, 0.1331], ["Ge", 0.625, 0.125, 0.1331], ["Ge", 0.875, 0.375, 0.1331], ["Ge", 0.625, 0.625, 0.1331], ["Ge", 0.875, 0.875, 0.1331], ["Ge", 0.0103, 0.9894, 0.0856], ["Ge", 0.2581, 0.2401, 0.0894], ["Ge", 0.9975, 0.5029, 0.0907], ["Ge", 0.2519, 0.7502, 0.0865], ["Ge", 0.4959, 0.0046, 0.0898], ["Ge", 0.752, 0.2482, 0.0897], ["Ge", 0.5067, 0.4983, 0.0859], ["Ge", 0.7505, 0.7466, 0.0879], ["Ge", 0.1331, 0.3759, 0.0544], ["Ge", 0.3742, 0.1175, 0.04], ["Ge", 0.1367, 0.8677, 0.0338], ["Ge", 0.3865, 0.634, 0.0421], ["Ge", 0.6356, 0.3696, 0.0421], ["Ge", 0.8774, 0.1194, 0.0476], ["Ge", 0.6172, 0.8747, 0.049], ["Ge", 0.8789, 0.6248, 0.0432], ["Ge", 0.996, 0.2639, 0.0113], ["Ge", 0.2904, 0.9716, 0.9853], ["Ge", 0.0324, 0.6998, 0.9945], ["Ge", 0.2435, 0.5074, 0.0078], ["Ge", 0.523, 0.2284, 0.9979], ["Ge", 0.7337, 0.0101, 0.0071], ["Ge", 0.4636, 0.8054, 0.0004], ["Ge", 0.7826, 0.4763, 0.9973], ["Sc", 0.8125, 0.374, 0.5319], ["N", 0.7302, 0.5132, 0.9457], ["O", 0.9148, 0.3389, 0.7079], ["Sc", 0.3875, 0.2379, 0.7181], ["Sc", 0.7817, 0.2458, 0.6794], ["Sc", 0.4744, 0.5436, 0.6703], ["Sc", 0.8701, 0.5869, 0.9061], ["O", 0.9437, 0.2673, 0.5593], ["O", 0.9282, 0.2173, 0.6413], ["O", 0.1457, 0.399, 0.6372], ["Sc", 0.0559, 0.1793, 0.6891], ["Sc", 0.9555, 0.0229, 0.8403], ["Sc", 0.4388, 0.963, 0.5985], ["N", 0.5419, 0.5685, 0.6025], ["N", 0.7615, 0.0131, 0.5513], ["O", 0.8553, 0.1673, 0.8196], ["Sc", 0.4262, 0.1207, 0.9097], ["N", 0.0827, 0.0049, 0.6777], ["Sc", 0.0393, 0.9277, 0.7365], ["O", 0.2806, 0.5294, 0.8794], ["Sc", 0.9174, 0.9098, 0.5367], ["O", 0.7169, 0.3138, 0.5865], ["O", 0.7721, 0.7462, 0.9092], ["Sc", 0.3137, 0.7616, 0.6916], ["N", 0.9212, 0.8292, 0.6964], ["N", 0.2821, 0.5948, 0.5648], ["N", 0.4434, 0.6558, 0.718], ["N", 0.0266, 0.3582, 0.8109], ["O", 0.7193, 0.249, 0.4957], ["O", 0.5509, 0.1763, 0.7171], ["N", 0.3778, 0.3553, 0.4875], ["O", 0.1353, 0.1004, 0.8448], ["O", 0.1529, 0.7443, 0.7285], ["O", 0.2516, 0.7658, 0.496], ["N", 0.6104, 0.0963, 0.805], ["O", 0.6791, 0.8402, 0.7929], ["Sc", 0.6814, 0.8729, 0.5804], ["O", 0.6582, 0.9121, 0.7151], ["Sc", 0.9146, 0.6496, 0.5901], ["O", 0.0818, 0.2307, 0.9671], ["O", 0.7222, 0.2991, 0.8731], ["O", 0.4076, 0.3258, 0.5861], ["Sc", 0.4414, 0.1965, 0.8155], ["O", 0.2322, 0.2008, 0.6822], ["O", 0.5259, 0.1365, 0.5579], ["O", 0.4011, 0.4085, 0.702], ["O", 0.6947, 0.1315, 0.6401], ["Sc", 0.3487, 0.1827, 0.5415], ["O", 0.5441, 0.6041, 0.7962], ["Sc", 0.4244, 0.5066, 0.7611], ["O", 0.7368, 0.7579, 0.5108], ["N", 0.9899, 0.4584, 0.8943], ["N", 0.7865, 0.5813, 0.8455], ["Sc", 0.6453, 0.0982, 0.5155], ["Sc", 0.4003, 0.632, 0.849], ["O", 0.6753, 0.3937, 0.6734], ["Sc", 0.1508, 0.212, 0.7974], ["N", 0.5341, 0.5356, 0.5049], ["Sc", 0.3583, 0.3942, 0.9076], ["O", 0.2783, 0.766, 0.8489], ["Sc", 0.3997, 0.7043, 0.5975], ["Sc", 0.0759, 0.1462, 0.5437], ["N", 0.7962, 0.9488, 0.8691], ["Sc", 0.6438, 0.2486, 0.765], ["O", 0.206, 0.1971, 0.4997], ["Sc", 0.9088, 0.3063, 0.8639], ["Sc", 0.8378, 0.1355, 0.5929], ["O", 0.0488, 0.9214, 0.8851], ["N", 0.1159, 0.571, 0.9828], ["N", 0.3267, 0.8597, 0.6316], ["Sc", 0.1376, 0.6512, 0.5268], ["Sc", 0.187, 0.7143, 0.7955], ["Sc", 0.9834, 0.3843, 0.6139], ["Sc", 0.2183, 0.9288, 0.8603], ["Sc", 0.6273, 0.3762, 0.9172], ["O", 0.7778, 0.5392, 0.5594], ["N", 0.5682, 0.777, 0.8699], ["O", 0.3751, 0.0122, 0.8398], ["O", 0.4485, 0.8535, 0.7802], ["Sc", 0.6094, 0.6439, 0.9146], ["O", 0.17, 0.9046, 0.792], ["O", 0.625, 0.1067, 0.9864], ["Sc", 0.129, 0.4759, 0.8514], ["Sc", 0.9123, 0.5266, 0.8004], ["Sc", 0.6247, 0.6408, 0.5413], ["O", 0.9162, 0.9492, 0.7819], ["O", 0.9856, 0.0221, 0.583], ["Sc", 0.4002, 0.8794, 0.5111], ["Sc", 0.9947, 0.881, 0.638], ["O", 0.9093, 0.3778, 0.9857], ["O", 0.8821, 0.8842, 0.4681], ["Sc", 0.5317, 0.9219, 0.8293], ["N", 0.4296, 0.1187, 0.6412], ["O", 0.007, 0.758, 0.5488], ["Sc", 0.1759, 0.5679, 0.6163], ["N", 0.3124, 0.1698, 0.7719], ["Sc", 0.1226, 0.1539, 0.909], ["O", 0.2076, 0.1887, 0.5836], ["Sc", 0.0099, 0.6772, 0.6995], ["Sc", 0.7904, 0.4921, 0.7145], ["Sc", 0.7483, 0.8008, 0.6743], ["O", 0.0586, 0.6204, 0.8208], ["N", 0.5241, 0.4993, 0.888], ["N", 0.7671, 0.4039, 0.7751], ["N", 0.8817, 0.3963, 0.4716], ["O", 0.8714, 0.5116, 0.6386], ["Sc", 0.5703, 0.7454, 0.751], ["O", 0.021, 0.0272, 0.5], ["Sc", 0.6504, 0.8946, 0.9157], ["Sc", 0.6404, 0.4712, 0.8214], ["O", 0.595, 0.9084, 0.6328], ["Sc", 0.4087, 0.4732, 0.5482], ["O", 0.9531, 0.1634, 0.8944], ["O", 0.2992, 0.5734, 0.7973], ["O", 0.9213, 0.5835, 0.7412], ["O", 0.6944, 0.6508, 0.7024], ["Sc", 0.3233, 0.979, 0.7734], ["N", 0.5082, 0.8103, 0.557], ["O", 0.2803, 0.4164, 0.9651], ["O", 0.0381, 0.5228, 0.5759], ["O", 0.5734, 0.0381, 0.893], ["N", 0.51, 0.3528, 0.7886], ["O", 0.5275, 0.0053, 0.4832], ["O", 0.1816, 0.3179, 0.8968], ["O", 0.9685, 0.7253, 0.945], ["O", 0.3361, 0.0062, 0.5454], ["Sc", 0.7028, 0.4757, 0.6156], ["O", 0.5535, 0.7708, 0.9564], ["O", 0.0587, 0.6996, 0.6372], ["N", 0.4911, 0.2718, 0.9453], ["O", 0.3318, 0.9421, 0.7127], ["Sc", 0.9056, 0.8762, 0.918], ["O", 0.7833, 0.1529, 0.7336], ["O", 0.7879, 0.9425, 0.9614], ["Sc", 0.2788, 0.2806, 0.6285], ["Sc", 0.7416, 0.7622, 0.8433], ["O", 0.0472, 0.1522, 0.7515], ["N", 0.2725, 0.0295, 0.9324], ["Sc", 0.2649, 0.0155, 0.6631], ["Sc", 0.5551, 0.2255, 0.6087], ["O", 0.0812, 0.5637, 0.4797], ["Sc", 0.0924, 0.4089, 0.9434], ["Sc", 0.575, 0.0374, 0.6773], ["O", 0.3918, 0.2476, 0.871], ["O", 0.3843, 0.8722, 0.4455], ["Sc", 0.9063, 0.2701, 0.7666], ["Sc", 0.7129, 0.1176, 0.8577], ["O", 0.3206, 0.6174, 0.6498], ["Sc", 0.7481, 0.9884, 0.7658], ["N", 0.8251, 0.8034, 0.6116]]}, "structure_after_r2scan": {"lattice_angstrom": [[11.361, 0.0, 0.0], [0.0, 11.361, 0.0], [0.0, 0.0, 32.018]], "sites_fractional": [["Ge", 0.9814, 0.9879, 0.4446], ["Ge", 0.2631, 0.2718, 0.4517], ["Ge", 0.9876, 0.4891, 0.443], ["Ge", 0.262, 0.7609, 0.4402], ["Ge", 0.4849, 0.9825, 0.429], ["Ge", 0.7788, 0.2922, 0.4432], ["Ge", 0.4753, 0.4606, 0.4584], ["Ge", 0.7684, 0.7729, 0.449], ["Ge", 0.1258, 0.3726, 0.4011], ["Ge", 0.3644, 0.1369, 0.3991], ["Ge", 0.1203, 0.8766, 0.3992], ["Ge", 0.3766, 0.6052, 0.4044], ["Ge", 0.618, 0.3817, 0.4023], ["Ge", 0.8736, 0.1312, 0.401], ["Ge", 0.6348, 0.8665, 0.396], ["Ge", 0.8719, 0.629, 0.4014], ["Ge", 0.0029, 0.2491, 0.356], ["Ge", 0.2476, 0.0024, 0.3555], ["Ge", 0.9968, 0.749, 0.3557], ["Ge", 0.2491, 0.4974, 0.3562], ["Ge", 0.5011, 0.2525, 0.356], ["Ge", 0.753, 0.0027, 0.3551], ["Ge", 0.4971, 0.739, 0.3571], ["Ge", 0.7461, 0.5034, 0.357], ["Ge", 0.125, 0.125, 0.3105], ["Ge", 0.375, 0.375, 0.3105], ["Ge", 0.125, 0.625, 0.3105], ["Ge", 0.375, 0.875, 0.3105], ["Ge", 0.625, 0.125, 0.3105], ["Ge", 0.875, 0.375, 0.3105], ["Ge", 0.625, 0.625, 0.3105], ["Ge", 0.875, 0.875, 0.3105], ["Ge", 0.0, 0.0, 0.2661], ["Ge", 0.25, 0.25, 0.2661], ["Ge", 0.0, 0.5, 0.2661], ["Ge", 0.25, 0.75, 0.2661], ["Ge", 0.5, 0.0, 0.2661], ["Ge", 0.75, 0.25, 0.2661], ["Ge", 0.5, 0.5, 0.2661], ["Ge", 0.75, 0.75, 0.2661], ["Ge", 0.125, 0.375, 0.2218], ["Ge", 0.375, 0.125, 0.2218], ["Ge", 0.125, 0.875, 0.2218], ["Ge", 0.375, 0.625, 0.2218], ["Ge", 0.625, 0.375, 0.2218], ["Ge", 0.875, 0.125, 0.2218], ["Ge", 0.625, 0.875, 0.2218], ["Ge", 0.875, 0.625, 0.2218], ["Ge", 0.0, 0.25, 0.1774], ["Ge", 0.25, 0.0, 0.1774], ["Ge", 0.0, 0.75, 0.1774], ["Ge", 0.25, 0.5, 0.1774], ["Ge", 0.5, 0.25, 0.1774], ["Ge", 0.75, 0.0, 0.1774], ["Ge", 0.5, 0.75, 0.1774], ["Ge", 0.75, 0.5, 0.1774], ["Ge", 0.125, 0.125, 0.1331], ["Ge", 0.375, 0.375, 0.1331], ["Ge", 0.125, 0.625, 0.1331], ["Ge", 0.375, 0.875, 0.1331], ["Ge", 0.625, 0.125, 0.1331], ["Ge", 0.875, 0.375, 0.1331], ["Ge", 0.625, 0.625, 0.1331], ["Ge", 0.875, 0.875, 0.1331], ["Ge", 0.0076, 0.9919, 0.0856], ["Ge", 0.2557, 0.2425, 0.0893], ["Ge", 0.9965, 0.5039, 0.0906], ["Ge", 0.2497, 0.7518, 0.0862], ["Ge", 0.4949, 0.0057, 0.0897], ["Ge", 0.7507, 0.2499, 0.0897], ["Ge", 0.5049, 0.5003, 0.0862], ["Ge", 0.7489, 0.7486, 0.0879], ["Ge", 0.1311, 0.3778, 0.0527], ["Ge", 0.3729, 0.1211, 0.0394], ["Ge", 0.1321, 0.8698, 0.0334], ["Ge", 0.3844, 0.6353, 0.0417], ["Ge", 0.6343, 0.3729, 0.0419], ["Ge", 0.8748, 0.1217, 0.0466], ["Ge", 0.6157, 0.876, 0.048], ["Ge", 0.8767, 0.6261, 0.0429], ["Ge", 0.9925, 0.2674, 0.01], ["Ge", 0.2848, 0.9774, 0.9855], ["Ge", 0.0274, 0.7024, 0.9939], ["Ge", 0.2392, 0.5114, 0.0064], ["Ge", 0.5211, 0.2333, 0.9982], ["Ge", 0.7279, 0.0147, 0.0062], ["Ge", 0.4583, 0.8104, 1.0], ["Ge", 0.7801, 0.4801, 0.9965], ["Sc", 0.8019, 0.3797, 0.53], ["N", 0.7266, 0.5172, 0.9451], ["O", 0.907, 0.3398, 0.7063], ["Sc", 0.3769, 0.238, 0.7161], ["Sc", 0.7726, 0.2523, 0.6788], ["Sc", 0.4641, 0.538, 0.669], ["Sc", 0.8646, 0.5919, 0.9052], ["O", 0.9348, 0.2751, 0.5558], ["O", 0.9196, 0.2249, 0.6384], ["O", 0.141, 0.4006, 0.6335], ["Sc", 0.0454, 0.1855, 0.6875], ["Sc", 0.9464, 0.0284, 0.8411], ["Sc", 0.4286, 0.9735, 0.5982], ["N", 0.5302, 0.5653, 0.5986], ["N", 0.755, 0.0133, 0.5497], ["O", 0.845, 0.1718, 0.8187], ["Sc", 0.425, 0.1276, 0.9127], ["N", 0.0725, 0.011, 0.6753], ["Sc", 0.0316, 0.9444, 0.7386], ["O", 0.2783, 0.5326, 0.8776], ["Sc", 0.9133, 0.9164, 0.5364], ["O", 0.7066, 0.3173, 0.5817], ["O", 0.7649, 0.7513, 0.9079], ["Sc", 0.3148, 0.7636, 0.693], ["N", 0.9247, 0.8319, 0.6977], ["N", 0.2772, 0.6019, 0.5647], ["N", 0.4463, 0.653, 0.7154], ["N", 0.0191, 0.3593, 0.8098], ["O", 0.7135, 0.2492, 0.4925], ["O", 0.5451, 0.1877, 0.7135], ["N", 0.3766, 0.3482, 0.4813], ["O", 0.1301, 0.1015, 0.8438], ["O", 0.1624, 0.7341, 0.7278], ["O", 0.2454, 0.765, 0.4949], ["N", 0.6014, 0.0987, 0.8032], ["O", 0.672, 0.8453, 0.7919], ["Sc", 0.6734, 0.8793, 0.5833], ["O", 0.6611, 0.9241, 0.7127], ["Sc", 0.909, 0.653, 0.5907], ["O", 0.0748, 0.2338, 0.9651], ["O", 0.7137, 0.3072, 0.8712], ["O", 0.3987, 0.326, 0.5836], ["Sc", 0.4319, 0.197, 0.8156], ["O", 0.2208, 0.2035, 0.6802], ["O", 0.5183, 0.1389, 0.5567], ["O", 0.3898, 0.409, 0.7017], ["O", 0.6878, 0.139, 0.6376], ["Sc", 0.341, 0.185, 0.5387], ["O", 0.54, 0.6037, 0.7955], ["Sc", 0.4203, 0.504, 0.7609], ["O", 0.7197, 0.7443, 0.499], ["N", 0.9835, 0.462, 0.8937], ["N", 0.7835, 0.586, 0.8443], ["Sc", 0.638, 0.1002, 0.5151], ["Sc", 0.3973, 0.6367, 0.8476], ["O", 0.6668, 0.4019, 0.6701], ["Sc", 0.1418, 0.2113, 0.796], ["N", 0.5272, 0.5337, 0.5038], ["Sc", 0.3538, 0.3983, 0.9066], ["O", 0.2745, 0.7713, 0.8471], ["Sc", 0.3928, 0.7122, 0.5984], ["Sc", 0.066, 0.152, 0.5409], ["N", 0.788, 0.9539, 0.8685], ["Sc", 0.6334, 0.2525, 0.7642], ["O", 0.1998, 0.1958, 0.495], ["Sc", 0.9001, 0.31, 0.8631], ["Sc", 0.8294, 0.144, 0.5913], ["O", 0.0412, 0.9245, 0.8845], ["N", 0.1145, 0.5774, 0.9805], ["N", 0.3174, 0.8655, 0.6299], ["Sc", 0.1265, 0.6484, 0.5276], ["Sc", 0.1845, 0.7152, 0.7946], ["Sc", 0.9793, 0.387, 0.6104], ["Sc", 0.2119, 0.9313, 0.8599], ["Sc", 0.6226, 0.3823, 0.9173], ["O", 0.7697, 0.5447, 0.5563], ["N", 0.5625, 0.7793, 0.8684], ["O", 0.3664, 0.0123, 0.8367], ["O", 0.4413, 0.8511, 0.7779], ["Sc", 0.6035, 0.6501, 0.9141], ["O", 0.1599, 0.907, 0.7893], ["O", 0.6198, 0.1108, 0.9848], ["Sc", 0.1246, 0.476, 0.8514], ["Sc", 0.9116, 0.5295, 0.7999], ["Sc", 0.6187, 0.6462, 0.5379], ["O", 0.9074, 0.9577, 0.7823], ["O", 0.9792, 0.0323, 0.5791], ["Sc", 0.3971, 0.8772, 0.5109], ["Sc", 0.9924, 0.8811, 0.6394], ["O", 0.9066, 0.3827, 0.9848], ["O", 0.8758, 0.8825, 0.4644], ["Sc", 0.523, 0.9226, 0.8276], ["N", 0.4165, 0.127, 0.6395], ["O", 0.9968, 0.7615, 0.547], ["Sc", 0.1712, 0.5712, 0.6167], ["N", 0.3042, 0.1715, 0.7702], ["Sc", 0.1185, 0.1595, 0.9071], ["O", 0.199, 0.1936, 0.5787], ["Sc", 0.0147, 0.6795, 0.7014], ["Sc", 0.7849, 0.4954, 0.7156], ["Sc", 0.7532, 0.8039, 0.6784], ["O", 0.0568, 0.6196, 0.8193], ["N", 0.522, 0.5037, 0.8866], ["N", 0.7598, 0.407, 0.7734], ["N", 0.8776, 0.3969, 0.4682], ["O", 0.866, 0.5094, 0.633], ["Sc", 0.5675, 0.7391, 0.7525], ["O", 0.0125, 0.0305, 0.4965], ["Sc", 0.6437, 0.8998, 0.9148], ["Sc", 0.6373, 0.4725, 0.8228], ["O", 0.5786, 0.9228, 0.6308], ["Sc", 0.4108, 0.4829, 0.5528], ["O", 0.9488, 0.1665, 0.8924], ["O", 0.2979, 0.5775, 0.796], ["O", 0.9239, 0.5785, 0.7395], ["O", 0.699, 0.6579, 0.7065], ["Sc", 0.3158, 0.979, 0.7729], ["N", 0.5076, 0.8101, 0.5555], ["O", 0.2756, 0.4209, 0.9636], ["O", 0.0363, 0.5308, 0.5723], ["O", 0.5652, 0.0417, 0.8915], ["N", 0.5029, 0.3538, 0.7892], ["O", 0.5241, 0.0038, 0.482], ["O", 0.1757, 0.3242, 0.8951], ["O", 0.9596, 0.7281, 0.9451], ["O", 0.3323, 0.0087, 0.5422], ["Sc", 0.695, 0.4779, 0.6127], ["O", 0.5447, 0.7778, 0.9552], ["O", 0.0495, 0.6975, 0.6374], ["N", 0.489, 0.279, 0.9457], ["O", 0.3227, 0.9431, 0.7119], ["Sc", 0.8983, 0.8799, 0.9176], ["O", 0.7743, 0.1573, 0.7322], ["O", 0.7812, 0.948, 0.9603], ["Sc", 0.2711, 0.2774, 0.6262], ["Sc", 0.7355, 0.7668, 0.8426], ["O", 0.0375, 0.1502, 0.7497], ["N", 0.2684, 0.0336, 0.9326], ["Sc", 0.2549, 0.017, 0.6633], ["Sc", 0.5451, 0.2305, 0.6076], ["O", 0.08, 0.5672, 0.4763], ["Sc", 0.0859, 0.4133, 0.9426], ["Sc", 0.5729, 0.0444, 0.6773], ["O", 0.3866, 0.2472, 0.872], ["O", 0.3828, 0.8676, 0.4437], ["Sc", 0.8966, 0.272, 0.7661], ["Sc", 0.7019, 0.1232, 0.8568], ["O", 0.3148, 0.622, 0.6493], ["Sc", 0.7392, 0.9963, 0.7665], ["N", 0.8176, 0.8059, 0.6124]]}, "definitions": "The barrier for holes is the channel's valence edge less the insulator's, and that for electrons is the insulator's conduction edge less the channel's. By our own rule, the glass's valence edge passes over one filled level for every 20 anions, which in oxides usually puts it 0.2 to 0.7 eV under the highest, and with nitrogen can put it further. Its conduction edge passes over up to as many empty levels that are spread over fewer than ten atoms.", "run_times": ["r²SCAN and HSE06 on the channel's crystal in our DFT code (8 atoms): 44 s on 16 vCPUs (Intel Xeon).", "melt, quench and vibrations of the glass with PET-MAD, 6 runs (106 atoms): 2,208 to 2,354 s each on 4 vCPUs (AMD EPYC).", "r²SCAN relaxation of the glass in our DFT code, 6 runs (106 atoms): 88 to 335 s each on 16 vCPUs (AMD EPYC, Intel Xeon).", "levels of the glass in our DFT code, once with HSE06 and twice with dielectric-dependent PBE0, 6 runs (106 atoms): 229 to 548 s each on 16 vCPUs (AMD EPYC, Intel Xeon).", "melt and quench of the insulator on the channel with PET-MAD, 10 runs (238 atoms): 615 to 1,277 s each on 16 vCPUs (AMD EPYC, Intel Xeon).", "r²SCAN relaxation of the stack in our DFT code, 10 runs (238 atoms): 431 to 887 s each on 16 vCPUs (Intel Xeon)."]}